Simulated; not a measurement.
{"formula": "ZnGa2Se4", "space_group": "I-4", "property": "phonon spectrum", "method": {"name": "harmonic phonons by finite displacements in r²SCAN", "program": "The DFT code for the forces and phonopy 4.13 for the interpolation, with our own scripts for the force constants and sums", "known_error": "In our tests of r²SCAN on insulators without moments, the highest optical frequency at Γ, without any longitudinal shift, was typically 1.3% from the measured one (91 crystals) and the entropy at 298 K 1.2% (62), with nine in ten within about 6 and 4%, but one soft polar mode was 30% too low."}, "notes": ["The force constants are from frozen waves at 4 distinct wavevectors, on a superlattice that is at least 11 Å across.", "The LO–TO splitting is from Born charges and ε∞ found by perturbation theory with r²SCAN.", "The optical frequencies at Γ are without the shift of the longitudinal modes.", "The sums over the modes are given whether or not the crystal survives to each temperature, and leave out anharmonicity and thermal expansion.", "An instability between the calculated wavevectors could be missed, as could a weak one to a uniform strain.", "The Debye temperature is that of a Debye spectrum with the same mean frequency, and can lie far from the usual one, which rests on the sound waves.", "The dispersion's lines are in the reciprocal axes of the conventional cell, and run from Γ up to the wave that doubles the primitive cell. A point with * is interpolated, which is least sure for the lowest branches, and can make a real mode imaginary. At ζ = 0 the longitudinal modes have their shift for that direction.", "Wavevectors q are in the reciprocal axes of the conventional cell.", "The remaining notes are on the crystal's structure and ground state.", "The gap in r²SCAN is typically 20 to 30% too narrow, by our tests."], "values": {"has_imaginary_modes": false, "highest_frequency_cm-1": 273, "optical_frequencies_at_gamma_cm-1": [82, 82, 92, 106, 106, 127, 142, 186, 193, 193, 205, 217, 227, 234, 234, 248, 248, 254], "highest_longitudinal_frequency_at_gamma_cm-1": 273, "frequencies_at_zone_boundary_cm-1": {"q = (1/2, 1/2, 0)": [49, 57, 63, 67, 71, 79, 92, 106, 131, 165, 184, 192, 193, 201, 215, 230, 239, 244, 245, 255, 262], "q = (1/2, 0, 1/2)": [50, 65, 74, 83, 86, 91, 95, 107, 122, 148, 160, 188, 198, 207, 209, 227, 241, 242, 251, 256, 267], "q = (0, 0, 1)": [64, 64, 71, 71, 77, 91, 91, 92, 107, 142, 181, 193, 193, 203, 214, 233, 233, 248, 262, 262, 271]}, "dispersion_cm-1": {"(ζ, 0, 0)": {"ζ = 0": [0, 0, 0, 82, 83, 92, 106, 106, 127, 142, 186, 193, 200, 205, 217, 227, 234, 242, 248, 254, 273], "ζ = 1/4*": [37, 41, 50, 79, 86, 90, 102, 103, 126, 141, 177, 191, 203, 206, 211, 225, 238, 245, 250, 252, 271], "ζ = 1/2*": [58, 61, 67, 77, 89, 94, 98, 103, 121, 147, 164, 184, 199, 207, 210, 229, 241, 244, 249, 255, 267], "ζ = 3/4*": [63, 68, 69, 75, 81, 91, 96, 97, 112, 146, 174, 183, 195, 208, 212, 234, 236, 247, 257, 260, 265], "ζ = 1": [64, 64, 71, 71, 77, 91, 91, 92, 107, 142, 181, 193, 193, 203, 214, 233, 233, 248, 262, 262, 271]}, "(ζ, ζ, 0)": {"ζ = 0": [0, 0, 0, 82, 83, 92, 106, 106, 127, 142, 186, 193, 200, 205, 217, 227, 234, 242, 248, 254, 273], "ζ = 1/8*": [22, 29, 40, 81, 84, 90, 103, 104, 127, 142, 181, 192, 202, 205, 215, 226, 235, 244, 249, 252, 271], "ζ = 1/4*": [40, 56, 66, 74, 79, 86, 95, 101, 127, 145, 179, 189, 202, 208, 211, 226, 236, 246, 249, 253, 266], "ζ = 3/8*": [50, 63, 66, 71, 73, 80, 88, 105, 129, 156, 185, 187, 197, 205, 213, 229, 237, 245, 247, 255, 262], "ζ = 1/2": [49, 57, 63, 67, 71, 79, 92, 106, 131, 165, 184, 192, 193, 201, 215, 230, 239, 244, 245, 255, 262]}, "(0, 0, ζ)": {"ζ = 0": [0, 0, 0, 82, 82, 93, 106, 106, 132, 142, 186, 193, 193, 205, 220, 234, 234, 242, 248, 248, 273], "ζ = 1/4*": [20, 20, 30, 82, 82, 91, 103, 103, 128, 144, 187, 193, 193, 200, 222, 234, 234, 242, 250, 250, 273], "ζ = 1/2*": [39, 39, 57, 81, 81, 86, 98, 98, 120, 145, 189, 193, 193, 194, 222, 234, 234, 245, 255, 255, 272], "ζ = 3/4*": [54, 54, 77, 77, 77, 84, 93, 93, 112, 144, 183, 193, 193, 199, 218, 233, 233, 247, 260, 260, 271], "ζ = 1": [64, 64, 71, 71, 77, 91, 91, 92, 107, 142, 181, 193, 193, 203, 214, 233, 233, 248, 262, 262, 271]}}, "density_of_states": {"bin_width_cm-1": 20, "percent_of_modes": [0, 1, 7, 13, 14, 5, 4, 4, 5, 10, 10, 9, 15, 5]}, "mean_frequency_cm-1": 160, "mean_frequency_by_element_cm-1": {"Zn": 143, "Ga": 178, "Se": 155}, "debye_temperature_of_the_mean_frequency_K": 306, "widest_gap_cm-1": 0, "zero_point_energy_meV_per_atom": 29.7, "vibrational_free_energy_meV_per_atom": {"50 K": 29, "100 K": 24, "200 K": 4, "298 K": -28, "600 K": -169, "1000 K": -414}, "vibrational_entropy_J_per_K_mol_atoms": {"50 K": 4.5, "100 K": 12.9, "200 K": 26.4, "298 K": 35.5, "600 K": 52.4, "1000 K": 65.1}, "isochoric_heat_capacity_J_per_K_mol_atoms": {"50 K": 8.2, "100 K": 16.2, "200 K": 22.0, "298 K": 23.5, "600 K": 24.6, "1000 K": 24.8}, "isochoric_specific_heat_at_298_K_J_per_g_K": 0.316, "mean_on_site_force_constant_N_per_m": {"Zn": 95, "Ga": 157, "Se": 134}, "rms_displacement_along_one_axis_at_298_K_Å": {"Zn": 0.112, "Ga": 0.1, "Se": 0.098}, "rms_displacement_along_one_axis_at_0_K_Å": {"Zn": 0.048, "Ga": 0.044, "Se": 0.043}, "rms_displacement_by_axis_at_298_K_Å": {"Zn": {"c": 0.115, "perpendicular to c": 0.11}, "Ga": {"c": 0.096, "perpendicular to c": 0.101}, "Se": {"c": 0.098, "perpendicular to c": 0.098}}}, "measured": ["The measured highest Raman-active phonon that isn't an LO mode is 259 cm⁻¹, at room temperature, by Raman scattering, on a single crystal (Vilaplana et al., Journal of Applied Physics, 2013).", "A measured frequency includes anharmonicity, which a harmonic one leaves out, and a mode that the measurement doesn't see can lie higher.", "Measured on ZnGa2Se4 (phase not stated): heat capacity 166.6 J/(mol K) (300 K, smoothed values)."], "structure": {"cell": {"a": 5.569, "c": 10.929}, "sites": [["Zn", "2a", 0, 0, 0], ["Ga", "2b", 0, 0, 0.5], ["Ga", "2c", 0, 0.5, 0.25], ["Se", "8g", 0.2362, 0.257, 0.6322]], "relaxed_in": "r²SCAN", "starting_structure": "a calculated one from the Materials Project"}, "ground_state": {"method": "r²SCAN", "program": "dft", "energy_above_hull_meV_per_atom": 0, "magnetic_order": "none"}, "notes_on_the_results": {"notes": ["The zone's boundary is listed only where a wave doubles the cell. The softest mode there has 54% of its kinetic energy on Se, 31% on Ga and 15% on Zn.", "The spectrum has no gap wider than 6 cm⁻¹."]}, "run_times": {"this_property": ["r²SCAN single point, 51 runs: from 15 s (7 atoms, 128 k-points) to 1.8 min (14 atoms, 64 k-points) on 4 vCPUs (AMD EPYC), summing to 43 min.", "r²SCAN DFPT permittivity and Born charges with their ground state (7 atoms, 5×5×5 k-mesh, further k-points of its own for the field's response): 19 s on 16 vCPUs (AMD EPYC).", "phonopy, phonon spectrum and thermal properties from given force constants (7 atoms): 3 s on 4 vCPUs (AMD EPYC).", "phonopy, phonon density of states from given force constants (7 atoms): 2 s on 4 vCPUs (AMD EPYC).", "phonopy, phonon dispersion from given force constants (7 atoms): 2 s on 4 vCPUs (AMD EPYC).", "Together these used 3.0 vCPU-hours."]}}